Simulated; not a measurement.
{"formula": "Y2CoNi", "space_group": "Amm2", "property": "relaxed structure and formation energy", "method": {"name": "r²SCAN", "program": "dft", "known_error": "On magnetic metals in our tests, it missed measured formation enthalpies by 0.08 eV per atom and volumes by 2% on average. Its competing phases and elements may have used any of our builds. Put on one zero, their energies agreed within 0.13 meV per atom in nine of ten, but about one magnetic run in fifty ended in another state."}, "notes": ["A learned potential took the relaxation's first steps, and DFT finished it. No distortion of lower symmetry was looked for, except any that an order of spins or orbitals brings, so the crystal may be unstable against one.", "The hull is built from a list of measured and predicted phases of these elements, in the same method. Most of those were relaxed by a learned potential and then loosely by DFT, which in a few left the potential's cell as it was.", "In our tests the cohesive energies of 22 transition metals missed by 0.4 eV per atom on average, and a compound carries its elements' errors in proportion.", "The states at the Fermi level are averaged over about 0.1 eV.", "A label such as Y1 counts that element's sites, in the structure's order.", "The formation energy is relative to hcp Y (ferromagnetic in r²SCAN, unlike the real metal; the moments lower that metal by about 40 meV per Y atom), ferromagnetic fcc Co (lower in r²SCAN than its usual form) and ferromagnetic fcc Ni.", "r²SCAN puts the magnetic metals Cr, Fe and Co too low in energy beside many of their compounds, so one that has been made can seem unstable, most of all where that element is among its competing phases. In our tests, the formation energies of CoSb, Co₂P, Zr₂Co, HfCo₂, FeGe, FeSi and Cr₃Si lay about 0.1 to 0.2 eV per atom above measured ones, but those of Pt's alloys with Cr or Fe (CrPt₃, FePt, FePt₃ and Fe₃Pt) lay about as far below.", "r²SCAN can give a metal moments that are too large, or that the real one lacks, and can choose the wrong order."], "values": {"formation_energy_eV_per_atom": -0.198, "energy_above_hull_meV_per_atom": 47, "cohesive_energy_eV_per_atom": 4.6, "band_gap_eV": 0.0, "states_at_fermi_level_per_eV_per_atom": 0.61, "unenhanced_sommerfeld_coefficient_mJ_per_K2_per_mol_of_atoms": 1.43, "density_g_per_cm3": 5.93, "volume_Å3_per_atom": 20.7, "magnetic_order": "antiferromagnetic", "kind_of_order_is_decided_in_this_method": true, "net_moment_μB_per_formula_unit": 0.0, "dimensions_of_bonding": 3, "is_polar": true, "nearest_neighbours_Å": {"Co–Ni": 2.39, "Y–Ni": 2.85, "Y–Co": 2.88}, "neighbours": {"Y1": "4 Ni at 2.85 Å, 3 Co (2 at 2.93 and 1 at 3.35 Å) and 6 Y (4 at 3.66 and 2 at 3.68 Å)", "Y2": "4 Co at 2.88 Å, 3 Ni (2 at 3.01 and 1 at 3.25 Å) and 6 Y (4 at 3.66 and 2 at 3.68 Å)", "Co": "2 Ni at 2.39 Å (108° apart) and 7 Y (4 at 2.88, 2 at 2.93 and 1 at 3.35 Å)", "Ni": "2 Co at 2.39 Å (108° apart) and 7 Y (4 at 2.85, 2 at 3.01 and 1 at 3.25 Å)"}, "shortest_distances_of_other_pairs_Å": {"Co–Co": 3.84, "Ni–Ni": 3.84}, "lowest_mixture_of_other_formulas": [{"formula": "YCo", "space_group": "R-3m", "share_of_atoms": 0.5, "formation_energy_eV_per_atom": -0.116, "structure_is_from": "the Materials Project"}, {"formula": "YNi", "space_group": "Pnma", "share_of_atoms": 0.5, "formation_energy_eV_per_atom": -0.374, "structure_is_from": "the Materials Project"}], "energy_above_that_mixture_meV_per_atom": 47}, "structure": {"cell": {"a": 3.879, "b": 3.838, "c": 11.124}, "sites": [["Y", "2a", 0, 0, 0], ["Y", "2b", 0.5, 0, 0.2811], ["Co", "2a", 0, 0, 0.6992], ["Ni", "2b", 0.5, 0, 0.573]], "relaxed_in": "r²SCAN", "before_relaxation": {"source": "a calculated one from the Alexandria database", "space_group": "Amm2", "cell": {"a": 3.94, "b": 3.894, "c": 10.493}, "sites": [["Y", "2a", 0, 0, 0], ["Y", "2b", 0.5, 0, 0.2845], ["Co", "2a", 0, 0, 0.7097], ["Ni", "2b", 0.5, 0, 0.5766]]}}, "notes_on_the_results": {"notes": ["Another structure of this formula, one built by analogy with a form of Pm₂CoNi, in space group Fm-3m, lies 2 meV per atom above the crystal, which counts as a tie, and its volume is about 5% smaller."]}, "run_times": {"relaxation_and_ground_state": ["The learned potential PET-OMat, first guess at the structure, which DFT may not use (4 atoms): 8 s on 4 vCPUs (AMD EPYC).", "r²SCAN single point, 10 runs: from 9 s (4 atoms, 540 k-points, light settings) to 36 s (8 atoms, 300 k-points, spin-polarised, light settings) on 4 vCPUs (AMD EPYC), summing to 3.6 min.", "r²SCAN single point, 7 runs (spin-polarised): from 15 s (8 atoms, 270 k-points, light settings) to 98 s (16 atoms, 720 k-points) on 16 vCPUs (AMD EPYC), summing to 4.1 min.", "r²SCAN relaxation, 7 runs (spin-polarised): from 12 s (4 atoms, 480 k-points, 2 steps) to 2.2 min (16 atoms, 720 k-points, 4 steps) on 16 vCPUs (AMD EPYC), summing to 5.0 min.", "r²SCAN single point with band energies (16 atoms, 720 k-points, bands at 134 k-points, spin-polarised): 2.7 min on 16 vCPUs (AMD EPYC).", "Together these used 3.4 vCPU-hours."]}}